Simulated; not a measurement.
{"material": "amorphous C₄₈Si₂₇H₁₅N₁₀ at 2.221 g/cm³", "nominal_atomic_percent": {"C": 48.0, "H": 15.0, "N": 10.0, "Si": 27.0}, "how_its_cells_were_made": "Learned potentials (NEPs) cooled 6 melts of about 112 atoms (starting temperature 3600 to 4000 K) at 7.9 to 35 K/ps, at the stated density. Of several coolings of each, the amorphous one of lowest energy was annealed by the learned potential PET-MAD. The amorphous ones were 6 from NEP89. VASP, in r²SCAN+rVV10 without spin, then relaxed each glass's atoms at 0 K. Springs hindered gas molecules from forming while it was hot. The density is an input. So fast a quench leaves far more dangling bonds than a real film has, and the composition may really crystallise or unmix.", "cell": "Number 5 of 6. One cell's values scatter about the glass's.", "atoms_in_the_cell": {"C": 54, "H": 17, "N": 11, "Si": 30}, "structure": {"method": "A learned potential's quench, last relaxed in r²SCAN+rVV10 by our DFT code.", "cubic_cell_side_angstrom": 10.752, "positions_angstrom": {"C": [[6.62, 8.65, 1.26], [5.01, 2.27, 8.71], [3.94, 5.66, 0.71], [7.16, 9.59, 6.07], [8.4, 9.75, 0.2], [1.44, 4.04, 4.89], [5.67, 3.92, 4.08], [3.62, 4.47, 2.77], [5.43, 5.48, 8.87], [7.46, 8.66, 0.15], [1.23, 4.22, 3.44], [7.45, 9.51, 4.72], [3.82, 10.16, 5.19], [5.79, 6.39, 9.99], [1.75, 4.6, 1.09], [4.26, 5.01, 6.2], [7.99, 2.42, 3.02], [2.85, 9.57, 2.45], [7.84, 10.68, 6.69], [8.59, 10.06, 4.06], [0.05, 7.76, 8.22], [8.45, 9.67, 2.65], [2.96, 4.56, 9.56], [9.28, 0.34, 4.72], [4.1, 9.36, 7.57], [0.04, 8.52, 7.11], [7.27, 0.31, 9.17], [4.38, 5.33, 1.94], [8.52, 3.02, 10.56], [7.12, 0.41, 7.85], [3.36, 9.92, 6.57], [6.98, 3.19, 7.0], [8.38, 10.73, 9.99], [9.16, 3.08, 3.55], [4.81, 6.71, 0.14], [2.8, 4.91, 0.16], [3.89, 8.61, 2.67], [2.18, 3.34, 9.06], [6.42, 9.24, 3.73], [8.74, 0.77, 5.98], [10.02, 0.4, 1.29], [3.95, 5.15, 8.72], [4.19, 3.86, 3.84], [3.01, 2.12, 6.26], [0.24, 4.7, 0.96], [9.08, 3.81, 4.89], [0.71, 7.77, 0.62], [7.27, 2.99, 10.07], [7.15, 9.16, 2.47], [3.46, 5.51, 7.38], [9.83, 6.22, 3.02], [2.19, 4.43, 2.47], [1.61, 9.86, 2.95], [9.07, 10.15, 1.45]], "H": [[1.12, 9.24, 3.72], [8.2, 1.84, 2.12], [4.32, 5.8, 5.43], [0.61, 8.64, 1.28], [2.95, 10.39, 4.56], [2.4, 5.26, 7.29], [3.46, 6.62, 7.37], [10.29, 8.24, 6.18], [6.2, 4.62, 3.42], [5.28, 5.78, 2.32], [0.21, 9.89, 9.82], [0.51, 9.5, 7.07], [8.1, 7.3, 3.54], [6.01, 10.28, 3.63], [2.37, 10.33, 6.79], [10.7, 6.62, 3.57], [1.65, 7.3, 0.93]], "N": [[2.63, 0.66, 9.02], [8.58, 6.44, 3.73], [10.69, 3.0, 6.94], [4.01, 9.61, 10.73], [9.81, 5.79, 6.36], [8.81, 6.09, 0.21], [2.01, 1.06, 0.93], [8.06, 6.67, 8.43], [0.06, 1.98, 9.64], [6.99, 5.84, 5.99], [10.19, 4.78, 8.89]], "Si": [[0.38, 3.36, 8.61], [9.5, 1.38, 10.58], [5.91, 1.62, 7.21], [6.57, 6.58, 7.52], [6.03, 4.41, 5.86], [10.63, 4.4, 5.79], [6.22, 3.72, 8.72], [1.72, 1.68, 10.09], [3.2, 3.76, 5.36], [5.6, 8.55, 6.71], [10.21, 6.51, 1.18], [4.53, 1.16, 5.35], [9.72, 6.24, 8.02], [0.94, 8.59, 9.66], [1.16, 2.23, 5.69], [5.43, 1.17, 1.56], [3.45, 0.05, 1.18], [9.59, 4.58, 10.49], [10.32, 4.37, 2.68], [8.48, 5.6, 5.21], [0.83, 0.57, 2.16], [7.59, 7.0, 10.08], [10.5, 1.55, 3.94], [3.15, 9.69, 9.21], [8.69, 2.64, 6.34], [6.08, 1.51, 10.1], [3.27, 2.07, 8.16], [4.72, 8.69, 4.35], [4.79, 8.34, 1.04], [6.2, 2.21, 3.48]]}}, "density": {"method": "It's an input.", "g_per_cm3": 2.22}, "pressure": {"method": "The static pressure at that density, in r²SCAN+rVV10 by our DFT code.", "known_error": "It was within 1.5 GPa of VASP's in 19 films. It depends on the quench, and isn't a prediction of a deposited film's stress.", "gpa": -0.5}, "thermal_conductivity": {"method": "Calculated by the harmonic theory of Allen and Feldman, in r²SCAN+rVV10 without spin, by our plane-wave PAW DFT code. That relaxed the cell's atoms again at its volume, to 0.003 eV/Å, and found its force constants by perturbation theory, at 500 eV and the k-point (¼, ¼, ¼). They were interpolated to 4×4×4 wavevectors. The long-ranged forces of the Born charges are left out in this cell, where the filled and empty levels at that k-point, which may be a defect's, lie within 0.5 eV, and the levels there are smeared by 0.05 eV. A mode's diffusivity sums its couplings to the others by the heat flux, and we gave that sum's delta function a Gaussian's standard deviation of 1.9 meV, which is four spacings of the lower half of the modes. The modes have Bose–Einstein statistics, and the structure is frozen at every temperature. Anharmonicity, the long free paths of sound waves, any electrons' heat and a film's interfaces are left out.", "known_error": "It failed its check, and can read far too low. For 17 films of silicon nitride, silicon and carbon at room temperature, it gave a median 0.7 of the measured value, and 0.4 to 1.0 for eight in ten. It told them apart no better than one constant does. Hydrogenated silicon came out at a third of the measured value, and a bulk diamond-like carbon at under a tenth. Three carbon films read 0.8 to 1.5 at room temperature, and 0.4 to 0.9 at 100 K.", "cautions": ["Some of these results are doubtful; see the notes after them."], "at_300_k_w_per_m_k": 0.924, "along_x_y_and_z_at_300_k_w_per_m_k": [1.02, 0.618, 1.13], "by_temperature_w_per_m_k": {"100 K": 0.375, "150 K": 0.582, "200 K": 0.736, "250 K": 0.846, "300 K": 0.924, "400 K": 1.02, "500 K": 1.08, "600 K": 1.12}, "notes_on_the_results": {"cautions": ["In this cell, halving or doubling the Gaussian changes the value at 100 K by 13%."]}}, "run_times": ["r²SCAN+rVV10 relaxation, perturbation theory and Allen–Feldman sums in our DFT code (112 atoms): 1,010 s on 16 vCPUs (Intel Xeon)."]}